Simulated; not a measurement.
{"series": "XPS shifts: perfect cells of amorphous Ga–Zn oxide (Ga:Zn = 5:1)", "what_changes": "the cell, or the atom", "about": "These values are gathered from the members' own records, and the series may have further members that aren't given here. A pair of members is compared in the methods that have both. The methods disagree on it if two put it in opposite orders, each by more than any stated margin, and it's otherwise too close to tell if one is within that margin. Signs are counted likewise. A percentage is null where the mean size is within the margin. Agreement between methods doesn't show that they're right.", "quantities": [{"quantity": "the binding energy of O 1s less Ga 2p's, less the same in crystalline β-Ga₂O₃, in eV", "methods_and_checks": ["Plane-wave PAW DFT in VASP 6.6.1, with the potentials In_d, Ga_d_GW, Zn, O and H, at 450 eV, in a periodic amorphous cell of about 72 metal atoms, made self-consistent at the one k-point (¼, ¼, ¼). Each run begins with a rough one in PBEsol, which in a charged cell gives a BRMIX warning, as it starts from neutral atoms. Every run is a single point at a structure that r²SCAN relaxed in our DFT code, in a cell that a learned potential had quenched. r²SCAN and LAK are meta-GGAs, and HSE06 is a screened hybrid. A shift is a core electron's binding energy, as XPS sees it, less its element's mean in the perfect cell. An initial-state shift has no hole, and is that of the depth of r²SCAN's 1s level, for the metals too. A shift with the hole comes from the cost in total energy of taking an electron from one atom's O 1s, In 3d, Ga 2p or Zn 2p shell and out of the cell, while the valence electrons relax, without spin, and the atoms and the other core electrons are held. That cost less the 1s level's depth is set against its mean over eight O, or two atoms of that metal, drawn at random from the perfect cell, and the difference is added to the initial-state shift. So a cell's drawn atoms of one element have the same mean shift in every method, and the methods' agreement on the metals is partly by construction. The crystals were relaxed in r²SCAN in VASP, and then run likewise. In, Ga and Zn count as bonded to O within 2.65, 2.35 and 2.5 Å, and to H within 2.45, 2.2 and 2.25, and H to O within 1.3. An initial-state shift can have the wrong sign beside a defect: in our first 450 or so defects, r²SCAN's hole added 0.4 to 1.0 eV at a hydroxyl, and took 0.3 to 1.0 eV from a metal with trapped electrons, 0.2 ± 0.1 from a hydride's metal and 0.1 ± 0.2 from an O beside a vacancy. Beside a charged defect that was alone, with no free carriers, the shifts would be roughly 0.2 eV higher for each positive charge and lower for each negative one, which can be 100% of them, and that isn't added. The few drawn atoms leave the zero of the shifts with a hole unsure by about 0.04 eV, or 8% of a shift of 0.5 eV. In five defects' cells, a cutoff of 600 eV or four k-points moved r²SCAN's shifts by at most 0.01 eV, or 2% of their mean size. Between gases, such shifts were within about 5% of those of PySCF with all electrons, though each metal had only two or three gases. No larger cell was tried, and no second code has repeated a film. Against hydroxyls' measured O 1s shifts in eight crystalline hydroxides and oxyhydroxides, r²SCAN's were 14% (0.16 eV) off on average, mostly too small, which passes our bar of 25%. LAK's and HSE06's were 12% off. In amorphous InGaZnO₄, ZnGa₂O₄ and ZnAl₂O₄, seven separations of O 1s from a metal's line, less the same in that metal's own oxide, were 92% (0.23 eV) off in r²SCAN, which misses that bar, though the sources themselves scatter by 0.1 to 0.3 eV. The shifts of metal–metal bonds in GaSe and InSe had the right sign and were 33% too small, but are too few for a test. No shift at a vacancy or a hydride was checked."], "members": [{"member": "cell 1", "r²SCAN": -0.13, "LAK": -0.11, "HSE06": -0.13}, {"member": "cell 2", "r²SCAN": -0.05, "LAK": -0.02, "HSE06": -0.05}, {"member": "cell 3", "r²SCAN": -0.09, "LAK": -0.09, "HSE06": -0.11}, {"member": "cell 4", "r²SCAN": -0.1, "LAK": -0.07, "HSE06": -0.11}, {"member": "cell 5", "r²SCAN": -0.09, "LAK": -0.11, "HSE06": -0.09}, {"member": "cell 6", "r²SCAN": -0.13, "LAK": -0.13, "HSE06": -0.13}, {"member": "cell 7", "r²SCAN": 0.01, "LAK": -0.01, "HSE06": -0.01}, {"member": "cell 8", "r²SCAN": -0.09, "LAK": -0.02, "HSE06": -0.07}], "agreement": {"margin": 0.05, "all methods": {"on_each_member's_sign": {"agree": 5, "disagree": 0, "too_close_to_tell": 3}, "on_each_pair's_order": {"agree": 7, "disagree": 0, "too_close_to_tell": 21}}, "LAK against r²SCAN": {"on_each_member's_sign": {"agree": 5, "disagree": 0, "too_close_to_tell": 3}, "on_each_pair's_order": {"agree": 7, "disagree": 0, "too_close_to_tell": 21}, "mean_difference": 0.0137, "mean_absolute_difference_as_percent_of_the_mean_size": 27.5, "mean_absolute_difference_in_changes_between_members_as_percent_of_their_mean_size": 70.2}, "HSE06 against r²SCAN": {"on_each_member's_sign": {"agree": 6, "disagree": 0, "too_close_to_tell": 2}, "on_each_pair's_order": {"agree": 8, "disagree": 0, "too_close_to_tell": 20}, "mean_difference": -0.00375, "mean_absolute_difference_as_percent_of_the_mean_size": 10.1, "mean_absolute_difference_in_changes_between_members_as_percent_of_their_mean_size": 29.1}}}, {"quantity": "the binding energy of O 1s less Zn 2p's, less the same in crystalline ZnO, in eV", "methods_and_checks": ["Plane-wave PAW DFT in VASP 6.6.1, with the potentials In_d, Ga_d_GW, Zn, O and H, at 450 eV, in a periodic amorphous cell of about 72 metal atoms, made self-consistent at the one k-point (¼, ¼, ¼). Each run begins with a rough one in PBEsol, which in a charged cell gives a BRMIX warning, as it starts from neutral atoms. Every run is a single point at a structure that r²SCAN relaxed in our DFT code, in a cell that a learned potential had quenched. r²SCAN and LAK are meta-GGAs, and HSE06 is a screened hybrid. A shift is a core electron's binding energy, as XPS sees it, less its element's mean in the perfect cell. An initial-state shift has no hole, and is that of the depth of r²SCAN's 1s level, for the metals too. A shift with the hole comes from the cost in total energy of taking an electron from one atom's O 1s, In 3d, Ga 2p or Zn 2p shell and out of the cell, while the valence electrons relax, without spin, and the atoms and the other core electrons are held. That cost less the 1s level's depth is set against its mean over eight O, or two atoms of that metal, drawn at random from the perfect cell, and the difference is added to the initial-state shift. So a cell's drawn atoms of one element have the same mean shift in every method, and the methods' agreement on the metals is partly by construction. The crystals were relaxed in r²SCAN in VASP, and then run likewise. In, Ga and Zn count as bonded to O within 2.65, 2.35 and 2.5 Å, and to H within 2.45, 2.2 and 2.25, and H to O within 1.3. An initial-state shift can have the wrong sign beside a defect: in our first 450 or so defects, r²SCAN's hole added 0.4 to 1.0 eV at a hydroxyl, and took 0.3 to 1.0 eV from a metal with trapped electrons, 0.2 ± 0.1 from a hydride's metal and 0.1 ± 0.2 from an O beside a vacancy. Beside a charged defect that was alone, with no free carriers, the shifts would be roughly 0.2 eV higher for each positive charge and lower for each negative one, which can be 100% of them, and that isn't added. The few drawn atoms leave the zero of the shifts with a hole unsure by about 0.04 eV, or 8% of a shift of 0.5 eV. In five defects' cells, a cutoff of 600 eV or four k-points moved r²SCAN's shifts by at most 0.01 eV, or 2% of their mean size. Between gases, such shifts were within about 5% of those of PySCF with all electrons, though each metal had only two or three gases. No larger cell was tried, and no second code has repeated a film. Against hydroxyls' measured O 1s shifts in eight crystalline hydroxides and oxyhydroxides, r²SCAN's were 14% (0.16 eV) off on average, mostly too small, which passes our bar of 25%. LAK's and HSE06's were 12% off. In amorphous InGaZnO₄, ZnGa₂O₄ and ZnAl₂O₄, seven separations of O 1s from a metal's line, less the same in that metal's own oxide, were 92% (0.23 eV) off in r²SCAN, which misses that bar, though the sources themselves scatter by 0.1 to 0.3 eV. The shifts of metal–metal bonds in GaSe and InSe had the right sign and were 33% too small, but are too few for a test. No shift at a vacancy or a hydride was checked."], "members": [{"member": "cell 1", "r²SCAN": -0.04, "LAK": 0.02, "HSE06": 0.02}, {"member": "cell 2", "r²SCAN": 0.03, "LAK": 0.07, "HSE06": 0.08}, {"member": "cell 3", "r²SCAN": -0.05, "LAK": -0.05, "HSE06": -0.02}, {"member": "cell 4", "r²SCAN": -0.2, "LAK": -0.18, "HSE06": -0.17}, {"member": "cell 5", "r²SCAN": 0.03, "LAK": 0.04, "HSE06": 0.06}, {"member": "cell 6", "r²SCAN": 0.13, "LAK": 0.13, "HSE06": 0.17}, {"member": "cell 7", "r²SCAN": -0.02, "LAK": -0.02, "HSE06": 0.01}, {"member": "cell 8", "r²SCAN": -0.03, "LAK": 0.0, "HSE06": 0.0}], "agreement": {"margin": 0.05, "all methods": {"on_each_member's_sign": {"agree": 2, "disagree": 0, "too_close_to_tell": 6}, "on_each_pair's_order": {"agree": 16, "disagree": 0, "too_close_to_tell": 12}}, "LAK against r²SCAN": {"on_each_member's_sign": {"agree": 2, "disagree": 0, "too_close_to_tell": 6}, "on_each_pair's_order": {"agree": 16, "disagree": 0, "too_close_to_tell": 12}, "mean_difference": 0.02, "mean_absolute_difference_as_percent_of_the_mean_size": 30.2, "mean_absolute_difference_in_changes_between_members_as_percent_of_their_mean_size": 24.6}, "HSE06 against r²SCAN": {"on_each_member's_sign": {"agree": 2, "disagree": 0, "too_close_to_tell": 6}, "on_each_pair's_order": {"agree": 18, "disagree": 0, "too_close_to_tell": 10}, "mean_difference": 0.0375, "mean_absolute_difference_as_percent_of_the_mean_size": 56.6, "mean_absolute_difference_in_changes_between_members_as_percent_of_their_mean_size": 11.6}}}, {"quantity": "the Ga 2p shift of an atom drawn at random, with the hole, in eV", "methods_and_checks": ["Plane-wave PAW DFT in VASP 6.6.1, with the potentials In_d, Ga_d_GW, Zn, O and H, at 450 eV, in a periodic amorphous cell of about 72 metal atoms, made self-consistent at the one k-point (¼, ¼, ¼). Each run begins with a rough one in PBEsol, which in a charged cell gives a BRMIX warning, as it starts from neutral atoms. Every run is a single point at a structure that r²SCAN relaxed in our DFT code, in a cell that a learned potential had quenched. r²SCAN and LAK are meta-GGAs, and HSE06 is a screened hybrid. A shift is a core electron's binding energy, as XPS sees it, less its element's mean in the perfect cell. An initial-state shift has no hole, and is that of the depth of r²SCAN's 1s level, for the metals too. A shift with the hole comes from the cost in total energy of taking an electron from one atom's O 1s, In 3d, Ga 2p or Zn 2p shell and out of the cell, while the valence electrons relax, without spin, and the atoms and the other core electrons are held. That cost less the 1s level's depth is set against its mean over eight O, or two atoms of that metal, drawn at random from the perfect cell, and the difference is added to the initial-state shift. So a cell's drawn atoms of one element have the same mean shift in every method, and the methods' agreement on the metals is partly by construction. The crystals were relaxed in r²SCAN in VASP, and then run likewise. In, Ga and Zn count as bonded to O within 2.65, 2.35 and 2.5 Å, and to H within 2.45, 2.2 and 2.25, and H to O within 1.3. An initial-state shift can have the wrong sign beside a defect: in our first 450 or so defects, r²SCAN's hole added 0.4 to 1.0 eV at a hydroxyl, and took 0.3 to 1.0 eV from a metal with trapped electrons, 0.2 ± 0.1 from a hydride's metal and 0.1 ± 0.2 from an O beside a vacancy. Beside a charged defect that was alone, with no free carriers, the shifts would be roughly 0.2 eV higher for each positive charge and lower for each negative one, which can be 100% of them, and that isn't added. The few drawn atoms leave the zero of the shifts with a hole unsure by about 0.04 eV, or 8% of a shift of 0.5 eV. In five defects' cells, a cutoff of 600 eV or four k-points moved r²SCAN's shifts by at most 0.01 eV, or 2% of their mean size. Between gases, such shifts were within about 5% of those of PySCF with all electrons, though each metal had only two or three gases. No larger cell was tried, and no second code has repeated a film. Against hydroxyls' measured O 1s shifts in eight crystalline hydroxides and oxyhydroxides, r²SCAN's were 14% (0.16 eV) off on average, mostly too small, which passes our bar of 25%. LAK's and HSE06's were 12% off. In amorphous InGaZnO₄, ZnGa₂O₄ and ZnAl₂O₄, seven separations of O 1s from a metal's line, less the same in that metal's own oxide, were 92% (0.23 eV) off in r²SCAN, which misses that bar, though the sources themselves scatter by 0.1 to 0.3 eV. The shifts of metal–metal bonds in GaSe and InSe had the right sign and were 33% too small, but are too few for a test. No shift at a vacancy or a hydride was checked."], "members": [{"member": "cell 1, Ga 14 (4 O)", "r²SCAN": 0.21, "LAK": 0.21, "HSE06": 0.23}, {"member": "cell 1, Ga 57 (5 O)", "r²SCAN": -0.41, "LAK": -0.41, "HSE06": -0.42}, {"member": "cell 2, Ga 48 (4 O)", "r²SCAN": -0.03, "LAK": -0.02, "HSE06": -0.03}, {"member": "cell 2, Ga 59 (5 O)", "r²SCAN": -0.03, "LAK": -0.03, "HSE06": -0.03}, {"member": "cell 3, Ga 1 (4 O)", "r²SCAN": 0.42, "LAK": 0.41, "HSE06": 0.43}, {"member": "cell 3, Ga 23 (5 O)", "r²SCAN": -0.19, "LAK": -0.18, "HSE06": -0.2}, {"member": "cell 4, Ga 23 (4 O)", "r²SCAN": 0.1, "LAK": 0.08, "HSE06": 0.11}, {"member": "cell 4, Ga 55 (5 O)", "r²SCAN": -0.28, "LAK": -0.26, "HSE06": -0.29}, {"member": "cell 5, Ga 12 (5 O)", "r²SCAN": -0.06, "LAK": -0.05, "HSE06": -0.07}, {"member": "cell 5, Ga 35 (5 O)", "r²SCAN": 0.13, "LAK": 0.12, "HSE06": 0.13}, {"member": "cell 6, Ga 2 (5 O)", "r²SCAN": -0.04, "LAK": -0.03, "HSE06": -0.04}, {"member": "cell 6, Ga 36 (5 O)", "r²SCAN": -0.36, "LAK": -0.37, "HSE06": -0.36}, {"member": "cell 7, Ga 23 (5 O)", "r²SCAN": 0.1, "LAK": 0.09, "HSE06": 0.09}, {"member": "cell 7, Ga 37 (5 O)", "r²SCAN": 0.06, "LAK": 0.07, "HSE06": 0.06}, {"member": "cell 8, Ga 24 (4 O)", "r²SCAN": -0.38, "LAK": -0.37, "HSE06": -0.38}, {"member": "cell 8, Ga 46 (4 O)", "r²SCAN": -0.36, "LAK": -0.37, "HSE06": -0.35}], "agreement": {"margin": 0.05, "all methods": {"on_each_member's_sign": {"agree": 12, "disagree": 0, "too_close_to_tell": 4}, "on_each_pair's_order": {"agree": 102, "disagree": 0, "too_close_to_tell": 18}}, "LAK against r²SCAN": {"on_each_member's_sign": {"agree": 12, "disagree": 0, "too_close_to_tell": 4}, "on_each_pair's_order": {"agree": 102, "disagree": 0, "too_close_to_tell": 18}, "mean_difference": 0.000625, "mean_absolute_difference_as_percent_of_the_mean_size": 4.7, "mean_absolute_difference_in_changes_between_members_as_percent_of_their_mean_size": 4.5}, "HSE06 against r²SCAN": {"on_each_member's_sign": {"agree": 13, "disagree": 0, "too_close_to_tell": 3}, "on_each_pair's_order": {"agree": 103, "disagree": 0, "too_close_to_tell": 17}, "mean_difference": 0.0, "mean_absolute_difference_as_percent_of_the_mean_size": 3.2, "mean_absolute_difference_in_changes_between_members_as_percent_of_their_mean_size": 3.5}}}, {"quantity": "the O 1s shift of an atom drawn at random, with the hole, in eV", "methods_and_checks": ["Plane-wave PAW DFT in VASP 6.6.1, with the potentials In_d, Ga_d_GW, Zn, O and H, at 450 eV, in a periodic amorphous cell of about 72 metal atoms, made self-consistent at the one k-point (¼, ¼, ¼). Each run begins with a rough one in PBEsol, which in a charged cell gives a BRMIX warning, as it starts from neutral atoms. Every run is a single point at a structure that r²SCAN relaxed in our DFT code, in a cell that a learned potential had quenched. r²SCAN and LAK are meta-GGAs, and HSE06 is a screened hybrid. A shift is a core electron's binding energy, as XPS sees it, less its element's mean in the perfect cell. An initial-state shift has no hole, and is that of the depth of r²SCAN's 1s level, for the metals too. A shift with the hole comes from the cost in total energy of taking an electron from one atom's O 1s, In 3d, Ga 2p or Zn 2p shell and out of the cell, while the valence electrons relax, without spin, and the atoms and the other core electrons are held. That cost less the 1s level's depth is set against its mean over eight O, or two atoms of that metal, drawn at random from the perfect cell, and the difference is added to the initial-state shift. So a cell's drawn atoms of one element have the same mean shift in every method, and the methods' agreement on the metals is partly by construction. The crystals were relaxed in r²SCAN in VASP, and then run likewise. In, Ga and Zn count as bonded to O within 2.65, 2.35 and 2.5 Å, and to H within 2.45, 2.2 and 2.25, and H to O within 1.3. An initial-state shift can have the wrong sign beside a defect: in our first 450 or so defects, r²SCAN's hole added 0.4 to 1.0 eV at a hydroxyl, and took 0.3 to 1.0 eV from a metal with trapped electrons, 0.2 ± 0.1 from a hydride's metal and 0.1 ± 0.2 from an O beside a vacancy. Beside a charged defect that was alone, with no free carriers, the shifts would be roughly 0.2 eV higher for each positive charge and lower for each negative one, which can be 100% of them, and that isn't added. The few drawn atoms leave the zero of the shifts with a hole unsure by about 0.04 eV, or 8% of a shift of 0.5 eV. In five defects' cells, a cutoff of 600 eV or four k-points moved r²SCAN's shifts by at most 0.01 eV, or 2% of their mean size. Between gases, such shifts were within about 5% of those of PySCF with all electrons, though each metal had only two or three gases. No larger cell was tried, and no second code has repeated a film. Against hydroxyls' measured O 1s shifts in eight crystalline hydroxides and oxyhydroxides, r²SCAN's were 14% (0.16 eV) off on average, mostly too small, which passes our bar of 25%. LAK's and HSE06's were 12% off. In amorphous InGaZnO₄, ZnGa₂O₄ and ZnAl₂O₄, seven separations of O 1s from a metal's line, less the same in that metal's own oxide, were 92% (0.23 eV) off in r²SCAN, which misses that bar, though the sources themselves scatter by 0.1 to 0.3 eV. The shifts of metal–metal bonds in GaSe and InSe had the right sign and were 33% too small, but are too few for a test. No shift at a vacancy or a hydride was checked."], "members": [{"member": "cell 1, O 105 (Ga3)", "r²SCAN": 0.68, "LAK": 0.69, "HSE06": 0.7}, {"member": "cell 1, O 107 (Ga3)", "r²SCAN": 0.29, "LAK": 0.32, "HSE06": 0.3}, {"member": "cell 1, O 124 (Ga3Zn)", "r²SCAN": 0.34, "LAK": 0.32, "HSE06": 0.35}, {"member": "cell 1, O 129 (Ga3)", "r²SCAN": -0.25, "LAK": -0.24, "HSE06": -0.26}, {"member": "cell 1, O 134 (Ga3Zn)", "r²SCAN": 0.36, "LAK": 0.34, "HSE06": 0.36}, {"member": "cell 1, O 143 (Ga3)", "r²SCAN": 0.61, "LAK": 0.61, "HSE06": 0.63}, {"member": "cell 1, O 154 (Ga2Zn)", "r²SCAN": -0.14, "LAK": -0.15, "HSE06": -0.16}, {"member": "cell 1, O 93 (Ga2)", "r²SCAN": -0.99, "LAK": -0.99, "HSE06": -1.02}, {"member": "cell 2, O 104 (Ga2)", "r²SCAN": -0.89, "LAK": -0.88, "HSE06": -0.92}, {"member": "cell 2, O 108 (Ga3)", "r²SCAN": 0.82, "LAK": 0.82, "HSE06": 0.86}, {"member": "cell 2, O 110 (Ga2Zn)", "r²SCAN": -0.08, "LAK": -0.06, "HSE06": -0.09}, {"member": "cell 2, O 127 (Ga3)", "r²SCAN": 0.1, "LAK": 0.1, "HSE06": 0.1}, {"member": "cell 2, O 138 (Ga2Zn)", "r²SCAN": 0.18, "LAK": 0.16, "HSE06": 0.17}, {"member": "cell 2, O 156 (Ga3)", "r²SCAN": -0.15, "LAK": -0.14, "HSE06": -0.15}, {"member": "cell 2, O 157 (Ga2Zn)", "r²SCAN": -0.08, "LAK": -0.07, "HSE06": -0.1}, {"member": "cell 2, O 72 (Ga4)", "r²SCAN": -0.04, "LAK": -0.09, "HSE06": -0.04}, {"member": "cell 3, O 111 (Ga3Zn)", "r²SCAN": 0.46, "LAK": 0.44, "HSE06": 0.47}, {"member": "cell 3, O 120 (Ga2Zn)", "r²SCAN": 0.36, "LAK": 0.38, "HSE06": 0.37}, {"member": "cell 3, O 122 (Ga2Zn)", "r²SCAN": -0.77, "LAK": -0.82, "HSE06": -0.79}, {"member": "cell 3, O 142 (Ga2Zn)", "r²SCAN": -0.08, "LAK": -0.07, "HSE06": -0.08}, {"member": "cell 3, O 151 (Ga3)", "r²SCAN": 0.35, "LAK": 0.37, "HSE06": 0.37}, {"member": "cell 3, O 160 (Ga2Zn)", "r²SCAN": -0.3, "LAK": -0.31, "HSE06": -0.32}, {"member": "cell 3, O 84 (Ga2Zn)", "r²SCAN": 0.5, "LAK": 0.52, "HSE06": 0.5}, {"member": "cell 3, O 96 (Ga2Zn)", "r²SCAN": -0.3, "LAK": -0.3, "HSE06": -0.31}, {"member": "cell 4, O 102 (Ga2Zn)", "r²SCAN": -0.15, "LAK": -0.15, "HSE06": -0.15}, {"member": "cell 4, O 123 (Ga2Zn)", "r²SCAN": -0.31, "LAK": -0.31, "HSE06": -0.34}, {"member": "cell 4, O 138 (Ga2Zn)", "r²SCAN": -0.33, "LAK": -0.31, "HSE06": -0.34}, {"member": "cell 4, O 143 (Ga2Zn)", "r²SCAN": 0.0, "LAK": 0.01, "HSE06": 0.01}, {"member": "cell 4, O 159 (Ga2Zn)", "r²SCAN": -0.43, "LAK": -0.46, "HSE06": -0.44}, {"member": "cell 4, O 87 (Ga3)", "r²SCAN": 0.42, "LAK": 0.44, "HSE06": 0.45}, {"member": "cell 4, O 89 (Ga2Zn)", "r²SCAN": 0.24, "LAK": 0.25, "HSE06": 0.25}, {"member": "cell 4, O 92 (Ga3)", "r²SCAN": -0.23, "LAK": -0.25, "HSE06": -0.23}, {"member": "cell 5, O 104 (Ga3)", "r²SCAN": -0.15, "LAK": -0.15, "HSE06": -0.15}, {"member": "cell 5, O 125 (Ga3Zn)", "r²SCAN": -0.24, "LAK": -0.28, "HSE06": -0.25}, {"member": "cell 5, O 130 (Ga3)", "r²SCAN": 0.17, "LAK": 0.16, "HSE06": 0.18}, {"member": "cell 5, O 150 (Ga2Zn)", "r²SCAN": 0.05, "LAK": 0.03, "HSE06": 0.05}, {"member": "cell 5, O 165 (GaZn2)", "r²SCAN": -0.62, "LAK": -0.62, "HSE06": -0.66}, {"member": "cell 5, O 173 (Ga3)", "r²SCAN": -0.18, "LAK": -0.15, "HSE06": -0.18}, {"member": "cell 5, O 91 (Ga3)", "r²SCAN": 0.65, "LAK": 0.67, "HSE06": 0.68}, {"member": "cell 5, O 96 (Ga3)", "r²SCAN": 0.25, "LAK": 0.26, "HSE06": 0.26}, {"member": "cell 6, O 110 (Ga2Zn)", "r²SCAN": -0.12, "LAK": -0.12, "HSE06": -0.12}, {"member": "cell 6, O 143 (Ga3)", "r²SCAN": -0.11, "LAK": -0.09, "HSE06": -0.11}, {"member": "cell 6, O 144 (Ga3)", "r²SCAN": 0.83, "LAK": 0.87, "HSE06": 0.88}, {"member": "cell 6, O 72 (Ga2Zn)", "r²SCAN": 0.0, "LAK": -0.01, "HSE06": 0.01}, {"member": "cell 6, O 84 (Ga2Zn)", "r²SCAN": -1.1, "LAK": -1.11, "HSE06": -1.15}, {"member": "cell 6, O 86 (Ga3)", "r²SCAN": 0.02, "LAK": 0.02, "HSE06": 0.02}, {"member": "cell 6, O 89 (Ga3Zn)", "r²SCAN": -0.02, "LAK": -0.06, "HSE06": -0.03}, {"member": "cell 6, O 95 (Ga3)", "r²SCAN": -0.43, "LAK": -0.43, "HSE06": -0.44}, {"member": "cell 7, O 103 (Ga3)", "r²SCAN": 0.18, "LAK": 0.2, "HSE06": 0.19}, {"member": "cell 7, O 110 (Ga2Zn)", "r²SCAN": -0.18, "LAK": -0.18, "HSE06": -0.19}, {"member": "cell 7, O 115 (Ga3)", "r²SCAN": -0.46, "LAK": -0.47, "HSE06": -0.46}, {"member": "cell 7, O 126 (Ga3)", "r²SCAN": -0.55, "LAK": -0.54, "HSE06": -0.55}, {"member": "cell 7, O 167 (Ga2Zn)", "r²SCAN": -0.44, "LAK": -0.46, "HSE06": -0.44}, {"member": "cell 7, O 170 (Ga2Zn)", "r²SCAN": -0.35, "LAK": -0.34, "HSE06": -0.35}, {"member": "cell 7, O 76 (Ga3)", "r²SCAN": 0.34, "LAK": 0.34, "HSE06": 0.36}, {"member": "cell 7, O 94 (Ga2Zn)", "r²SCAN": -0.34, "LAK": -0.35, "HSE06": -0.36}, {"member": "cell 8, O 106 (Ga3Zn)", "r²SCAN": 0.02, "LAK": 0.02, "HSE06": 0.04}, {"member": "cell 8, O 114 (Ga3)", "r²SCAN": -0.21, "LAK": -0.21, "HSE06": -0.21}, {"member": "cell 8, O 118 (Ga4)", "r²SCAN": 0.44, "LAK": 0.44, "HSE06": 0.45}, {"member": "cell 8, O 127 (Ga3)", "r²SCAN": 0.53, "LAK": 0.55, "HSE06": 0.56}, {"member": "cell 8, O 146 (Ga2Zn)", "r²SCAN": -0.46, "LAK": -0.48, "HSE06": -0.49}, {"member": "cell 8, O 152 (Ga2Zn)", "r²SCAN": 0.1, "LAK": 0.12, "HSE06": 0.11}, {"member": "cell 8, O 77 (Ga2Zn)", "r²SCAN": -0.14, "LAK": -0.13, "HSE06": -0.15}, {"member": "cell 8, O 90 (Ga3)", "r²SCAN": -0.31, "LAK": -0.31, "HSE06": -0.32}], "agreement": {"margin": 0.05, "all methods": {"on_each_member's_sign": {"agree": 57, "disagree": 0, "too_close_to_tell": 7}, "on_each_pair's_order": {"agree": 1855, "disagree": 0, "too_close_to_tell": 161}}, "LAK against r²SCAN": {"on_each_member's_sign": {"agree": 57, "disagree": 0, "too_close_to_tell": 7}, "on_each_pair's_order": {"agree": 1862, "disagree": 0, "too_close_to_tell": 154}, "mean_difference": 0.0, "mean_absolute_difference_as_percent_of_the_mean_size": 4.1, "mean_absolute_difference_in_changes_between_members_as_percent_of_their_mean_size": 4.4}, "HSE06 against r²SCAN": {"on_each_member's_sign": {"agree": 57, "disagree": 0, "too_close_to_tell": 7}, "on_each_pair's_order": {"agree": 1875, "disagree": 0, "too_close_to_tell": 141}, "mean_difference": -0.000469, "mean_absolute_difference_as_percent_of_the_mean_size": 3.9, "mean_absolute_difference_in_changes_between_members_as_percent_of_their_mean_size": 4.2}}}, {"quantity": "the Zn 2p shift of an atom drawn at random, with the hole, in eV", "methods_and_checks": ["Plane-wave PAW DFT in VASP 6.6.1, with the potentials In_d, Ga_d_GW, Zn, O and H, at 450 eV, in a periodic amorphous cell of about 72 metal atoms, made self-consistent at the one k-point (¼, ¼, ¼). Each run begins with a rough one in PBEsol, which in a charged cell gives a BRMIX warning, as it starts from neutral atoms. Every run is a single point at a structure that r²SCAN relaxed in our DFT code, in a cell that a learned potential had quenched. r²SCAN and LAK are meta-GGAs, and HSE06 is a screened hybrid. A shift is a core electron's binding energy, as XPS sees it, less its element's mean in the perfect cell. An initial-state shift has no hole, and is that of the depth of r²SCAN's 1s level, for the metals too. A shift with the hole comes from the cost in total energy of taking an electron from one atom's O 1s, In 3d, Ga 2p or Zn 2p shell and out of the cell, while the valence electrons relax, without spin, and the atoms and the other core electrons are held. That cost less the 1s level's depth is set against its mean over eight O, or two atoms of that metal, drawn at random from the perfect cell, and the difference is added to the initial-state shift. So a cell's drawn atoms of one element have the same mean shift in every method, and the methods' agreement on the metals is partly by construction. The crystals were relaxed in r²SCAN in VASP, and then run likewise. In, Ga and Zn count as bonded to O within 2.65, 2.35 and 2.5 Å, and to H within 2.45, 2.2 and 2.25, and H to O within 1.3. An initial-state shift can have the wrong sign beside a defect: in our first 450 or so defects, r²SCAN's hole added 0.4 to 1.0 eV at a hydroxyl, and took 0.3 to 1.0 eV from a metal with trapped electrons, 0.2 ± 0.1 from a hydride's metal and 0.1 ± 0.2 from an O beside a vacancy. Beside a charged defect that was alone, with no free carriers, the shifts would be roughly 0.2 eV higher for each positive charge and lower for each negative one, which can be 100% of them, and that isn't added. The few drawn atoms leave the zero of the shifts with a hole unsure by about 0.04 eV, or 8% of a shift of 0.5 eV. In five defects' cells, a cutoff of 600 eV or four k-points moved r²SCAN's shifts by at most 0.01 eV, or 2% of their mean size. Between gases, such shifts were within about 5% of those of PySCF with all electrons, though each metal had only two or three gases. No larger cell was tried, and no second code has repeated a film. Against hydroxyls' measured O 1s shifts in eight crystalline hydroxides and oxyhydroxides, r²SCAN's were 14% (0.16 eV) off on average, mostly too small, which passes our bar of 25%. LAK's and HSE06's were 12% off. In amorphous InGaZnO₄, ZnGa₂O₄ and ZnAl₂O₄, seven separations of O 1s from a metal's line, less the same in that metal's own oxide, were 92% (0.23 eV) off in r²SCAN, which misses that bar, though the sources themselves scatter by 0.1 to 0.3 eV. The shifts of metal–metal bonds in GaSe and InSe had the right sign and were 33% too small, but are too few for a test. No shift at a vacancy or a hydride was checked."], "members": [{"member": "cell 1, Zn 66 (4 O)", "r²SCAN": -0.54, "LAK": -0.57, "HSE06": -0.56}, {"member": "cell 1, Zn 67 (4 O)", "r²SCAN": -0.26, "LAK": -0.23, "HSE06": -0.24}, {"member": "cell 2, Zn 66 (5 O)", "r²SCAN": -0.45, "LAK": -0.46, "HSE06": -0.46}, {"member": "cell 2, Zn 71 (4 O)", "r²SCAN": -0.14, "LAK": -0.13, "HSE06": -0.13}, {"member": "cell 3, Zn 62 (4 O)", "r²SCAN": -0.03, "LAK": -0.06, "HSE06": -0.03}, {"member": "cell 3, Zn 64 (6 O)", "r²SCAN": 0.1, "LAK": 0.12, "HSE06": 0.1}, {"member": "cell 4, Zn 64 (4 O)", "r²SCAN": 0.11, "LAK": 0.1, "HSE06": 0.13}, {"member": "cell 4, Zn 71 (4 O)", "r²SCAN": -0.36, "LAK": -0.35, "HSE06": -0.37}, {"member": "cell 5, Zn 60 (6 O)", "r²SCAN": 0.1, "LAK": 0.16, "HSE06": 0.1}, {"member": "cell 5, Zn 65 (4 O)", "r²SCAN": 0.04, "LAK": -0.02, "HSE06": 0.04}, {"member": "cell 6, Zn 60 (4 O)", "r²SCAN": 0.04, "LAK": 0.01, "HSE06": 0.04}, {"member": "cell 6, Zn 71 (5 O)", "r²SCAN": 0.02, "LAK": 0.05, "HSE06": 0.02}, {"member": "cell 7, Zn 60 (5 O)", "r²SCAN": 0.0, "LAK": 0.01, "HSE06": 0.0}, {"member": "cell 7, Zn 67 (4 O)", "r²SCAN": 0.13, "LAK": 0.12, "HSE06": 0.13}, {"member": "cell 8, Zn 62 (4 O)", "r²SCAN": -0.03, "LAK": -0.03, "HSE06": -0.04}, {"member": "cell 8, Zn 70 (4 O)", "r²SCAN": 0.34, "LAK": 0.34, "HSE06": 0.35}], "agreement": {"margin": 0.05, "all methods": {"on_each_member's_sign": {"agree": 10, "disagree": 0, "too_close_to_tell": 6}, "on_each_pair's_order": {"agree": 99, "disagree": 0, "too_close_to_tell": 21}}, "LAK against r²SCAN": {"on_each_member's_sign": {"agree": 10, "disagree": 0, "too_close_to_tell": 6}, "on_each_pair's_order": {"agree": 99, "disagree": 0, "too_close_to_tell": 21}, "mean_difference": -0.000625, "mean_absolute_difference_as_percent_of_the_mean_size": 13.0, "mean_absolute_difference_in_changes_between_members_as_percent_of_their_mean_size": 12.7}, "HSE06 against r²SCAN": {"on_each_member's_sign": {"agree": 10, "disagree": 0, "too_close_to_tell": 6}, "on_each_pair's_order": {"agree": 103, "disagree": 0, "too_close_to_tell": 17}, "mean_difference": 0.000625, "mean_absolute_difference_as_percent_of_the_mean_size": 4.1, "mean_absolute_difference_in_changes_between_members_as_percent_of_their_mean_size": 4.4}}}]}